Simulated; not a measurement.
{"formula": "YGeS", "space_group": "I4/mmm", "property": "Bader charges", "method": {"name": "r²SCAN, with Bader's analysis of the density", "program": "our DFT code", "known_error": "In our tests on over 100 crystals, our DFT code's and VASP's mean charges of an element differed by 0.01 e in the median, and by about 0.3 e at most, in perchlorates, where our DFT code's match a calculation with all the electrons."}, "notes": ["A Bader charge is not an oxidation state: in a salt it's usually smaller, and in an alloy it also counts how the atoms share the space.", "Our own script averages the atoms' charges, and gives any maximum of the density on a bond between two like atoms of a non-metal or metalloid to those atoms.", "Electrons between the atoms, as in an electride, count as an atom's unless the density has a maximum there."], "structure": {"cell": {"a": 3.768, "c": 17.713}, "sites": [["Y", "4e", 0, 0, 0.1487], ["Ge", "4c", 0, 0.5, 0], ["S", "4e", 0, 0, 0.3112]], "relaxed_in": "r²SCAN", "starting_structure": "a calculated one from the Alexandria database"}, "values": {"mean_charges_e": {"Y": 1.9, "Ge": -0.53, "S": -1.38}, "mean_basin_volumes_Å3": {"Y": 14.6, "Ge": 23.2, "S": 25.1}}, "ground_state": {"method": "r²SCAN", "program": "our DFT code", "energy_above_hull_meV_per_atom": 74, "magnetic_order": "none"}, "run_times": {"this_property": ["Our DFT code, r²SCAN single point with Bader charges (6 atoms, 800 k-points): 19 s on 4 vCPUs (Intel Xeon)."]}}